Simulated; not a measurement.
{"formula": "Al6C3N2", "space_group": "R-3m", "property": "point defect", "of": {"defect": "interstitial H"}, "method": {"name": "r²SCAN supercell at one k-point, searched from several starting structures in PBEsol, corrected for its size, and set against HSE06's band edges", "program": "VASP 6.6.1, with our DFT code for the band edges and the permittivity, and pydefect 0.10.1 for the correction", "known_error": "Hydrogen's levels were 0.07 eV from measured ones on average in eight semiconductors; formation energies were 0.5 eV off for Schottky and Frenkel pairs, nearly all in halides, and a like calculation of neutral oxygen vacancies was 0.8 eV off; those tests had no host whose gap r²SCAN closes."}, "notes": ["Charges from +1 to −1 were calculated, in a supercell of 99 atoms whose images lie 9.8 Å apart. There, at one mean-value k-point, away from Γ, VASP relaxed eleven defect structures with PBEsol, and then, with r²SCAN, the best at each charge that the defect held. A relaxation stops, often at its first step in the second functional, once it is predicted to gain under 4 meV more in the first or 8 meV in the second, and that gain is counted. One that runs out of steps may have up to 50 meV left. The size correction (after Kumagai and Oba) uses a static permittivity of 12.2 to 13.2 by axis, from our DFT code's perturbation theory with r²SCAN. That functional gives this crystal next to no gap, so the permittivity is a rough one, from a coarse k-mesh that avoids the points of high symmetry, and with the response to a field in HSE06.", "H₂ is taken as no richer than at 1000 K and 1 bar, and all else is at 0 K."], "caution": "Some of these results are doubtful; see the notes after them.", "structure": {"cell": {"a": 3.257, "c": 40.257}, "sites": [["Al", "6c", 0, 0, 0.0873], ["Al", "6c", 0, 0, 0.1893], ["Al", "6c", 0, 0, 0.3087], ["C", "3a", 0, 0, 0], ["C", "6c", 0, 0, 0.1349], ["N", "6c", 0, 0, 0.2636]], "relaxed_in": "r²SCAN", "starting_structure": "a measured one from the Crystallography Open Database"}, "values": {"host_band_gap_eV": 0.41, "stable_charges": [1, 0], "further_charges_may_be_stable": true, "transition_levels": [{"charges": "+1/0", "above_valence_band_eV": null, "below_conduction_band_eV": null}], "formation_energy_with_fermi_level_at_valence_band_top_eV": {"+1": 0.4, "0": null, "-1": 1.27}, "formation_energy_with_fermi_level_in_mid_gap_eV": 0.6, "growth_for_these_energies": {"favours_the_defect": "most", "chemical_potentials_from_elements_at_0_K_eV": {"H": -0.71}, "in_equilibrium_with": ["H₂ gas at 1000 K and 1 bar"]}}, "ground_state": {"method": "r²SCAN", "program": "our DFT code", "energy_above_hull_meV_per_atom": 101, "magnetic_order": "none"}, "notes_on_the_results": {"notes": ["Aligned by the mean electrostatic potential, HSE06's valence-band top lies 0.47 eV below r²SCAN's, and its conduction-band bottom 0.08 eV below r²SCAN's, whose gap is 0.02 eV with the supercell's settings. Since its bands meet or nearly do, r²SCAN's edges needn't be the same states as HSE06's, so whatever rests on them is rough. Unless it is said below, a deep level stays put while those edges move, so its depth changes by that edge's shift.", "The level (+1/0) isn't settled: at a charge of 0, not every starting structure settled in the search for a distortion that traps its electron. It isn't known whether the defect can turn negative.", "At a charge of +1, it has 1 C at 1.11 Å.", "At a charge of −1 it or the atoms near it can rearrange, but the best such structure that was found misses being stable by 0.10 eV where it comes nearest: it has 3 Al at 1.75 Å.", "These further numbers aren't settled. With a calculated band mass of 0.43 free-electron masses, a hydrogen-like model would bind the electron at a charge of 0 by roughly 0.035 eV.", "These numbers aren't settled, and are only for information. With the Fermi level at the valence-band top, the formation energy came out at 0.77 eV or less at a charge of 0. A bound isn't a run's energy, but that of the next charge with a weakly bound carrier added.", "Only its likeliest places were calculated, so a lower one may have been missed. With so narrow a gap in r²SCAN the bands are far from parabolic, so the band mass is rough, and so is a shallow level's depth. Only the nearest neighbours are listed, so longer bonds may be left out.", "The remaining notes are on the crystal's structure and ground state.", "The ground state's bands, in r²SCAN, touch or overlap only slightly, and that functional can close a real gap."]}, "run_times": {"this_property": ["Our DFT code, r²SCAN single point (11 atoms, 100 k-points): 5 s on 4 vCPUs (AMD EPYC).", "Our DFT code, HSE06 single point (11 atoms, 128 k-points): 14 s on 16 vCPUs (AMD EPYC).", "Our DFT code, r²SCAN single point with band energies (11 atoms, 196 k-points, bands at 4 k-points): 6 s on 4 vCPUs (AMD EPYC).", "Our DFT code, r²SCAN DFPT permittivity and Born charges with their ground state (11 atoms, 100 k-points): 41 s on 16 vCPUs (AMD EPYC).", "Our DFT code, HSE06 DFPT permittivity and Born charges with their ground state (11 atoms, 100 k-points): 31 min on 16 vCPUs (AMD EPYC).", "Our DFT code, r²SCAN DFPT Γ-point phonons with their ground state (11 atoms, 100 k-points): 2.1 min on 16 vCPUs (AMD EPYC).", "pydefect, finite-size charge corrections, 11 runs: 2 to 3 s each on 4 vCPUs (AMD EPYC), summing to 29 s.", "Its runs, timed or not, include those on the perfect crystal, and any on an element, but not those behind its hull of competing phases."]}}